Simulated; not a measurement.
{"formula": "La2CrNi3As4", "space_group": "P-4m2", "property": "electric field gradients and quadrupole couplings", "method": {"name": "r²SCAN", "program": "our DFT code", "known_error": "In our tests on 74 crystals, none a known magnet or with a U, 83 quadrupole couplings lay typically 10% from the measured ones, but small ones can be far off, and in four salts with nearly degenerate d orbitals Fe's Mössbauer splittings were mostly 1.6 to 3 times too large."}, "notes": ["The gradients are for atoms at rest. Vzz is the tensor's principal value of largest size. A coupling is the size of eQVzz/h, for the isotope's tabulated quadrupole moment Q (Stone, IAEA, INDC(NDS)-0833, 2021). A site's number counts its element's sites in the structure's order.", "The gradients are those of the magnetic state, whose order, uneven filling of the orbitals or slight distortion can give a site a gradient or an asymmetry that the structure's symmetry forbids. Where it makes a site's atoms differ, the largest is given. An NQR line leaves out the hyperfine field of that order, which would split it.", "The remaining notes are on the crystal's structure and ground state.", "r²SCAN puts the magnetic metals Cr, Fe and Co too low in energy beside many of their compounds, so one that has been made can seem unstable, most of all where that element is among its competing phases.", "r²SCAN can give a metal moments that are too large, or that the real one lacks, and can choose the wrong order."], "caution": "Some of these results are doubtful; see the notes after them.", "values": {"sites": {"La": {"Vzz_1e21_V_per_m2": 0.33, "asymmetry": 0.35, "isotope": "139La", "quadrupole_coupling_size_MHz": 1.66, "highest_NQR_line_MHz": 0.35}, "Cr": {"Vzz_1e21_V_per_m2": 0.41, "asymmetry": 0.0, "isotope": "53Cr", "quadrupole_coupling_size_MHz": 1.5, "highest_NQR_line_MHz": 0.749}, "Ni1": {"Vzz_1e21_V_per_m2": 1.34, "asymmetry": 0.0, "isotope": "61Ni", "quadrupole_coupling_size_MHz": 5.23, "highest_NQR_line_MHz": 2.62}, "Ni2": {"Vzz_1e21_V_per_m2": 0.94, "asymmetry": 0.63, "isotope": "61Ni", "quadrupole_coupling_size_MHz": 3.7, "highest_NQR_line_MHz": 1.97}, "As1": {"Vzz_1e21_V_per_m2": -11.3, "asymmetry": 0.0, "Vzz_axis": "along c", "isotope": "75As", "quadrupole_coupling_size_MHz": 84.9, "highest_NQR_line_MHz": 42.4}, "As2": {"Vzz_1e21_V_per_m2": -12.5, "asymmetry": 0.0, "Vzz_axis": "along c", "isotope": "75As", "quadrupole_coupling_size_MHz": 94.3, "highest_NQR_line_MHz": 47.1}, "As3": {"Vzz_1e21_V_per_m2": -6.08, "asymmetry": 0.05, "Vzz_axis": "at right angles to c", "isotope": "75As", "quadrupole_coupling_size_MHz": 45.7, "highest_NQR_line_MHz": 22.9}}}, "structure": {"cell": {"a": 4.279, "c": 9.686}, "sites": [["La", "2g", 0, 0.5, 0.2582], ["Cr", "1a", 0, 0, 0], ["Ni", "1b", 0.5, 0.5, 0], ["Ni", "2g", 0, 0.5, 0.6092], ["As", "1c", 0.5, 0.5, 0.5], ["As", "1d", 0, 0, 0.5], ["As", "2g", 0, 0.5, 0.8616]], "relaxed_in": "r²SCAN", "starting_structure": "a calculated one from the Alexandria database"}, "ground_state": {"method": "r²SCAN", "program": "our DFT code", "energy_above_hull_meV_per_atom": 54, "magnetic_order": "ferromagnetic"}, "notes_on_the_results": {"notes": ["By Löwdin's projections, As1's p orbital along the axis of Vzz holds 1.34 electrons, and the two across it 1.16 each on average; As2's p orbital along the axis of Vzz holds 1.34 electrons, and the two across it 1.16 each on average; As3's p orbital along the axis of Vzz holds 1.34 electrons, and the two across it 1.31 each on average. These counts move charge from anions to cations, so they compare only between sites with like neighbours, and to about 0.03 electron. In our tests an imbalance of under 0.2 electron followed the gradient poorly.", "The gradient at Ni1 and Ni2 is less sure than the known error says. In our repeats of gradients over 0.3 × 10²¹ V/m² that passed our other checks, our DFT code's and VASP's sizes differed by over a quarter at 17 of 48 sites of Ni and 12 of 44 of Ir, against 4% of all others.", "At La, Cr, Ni1 and Ni2, a coarser mesh of k-points may change the gradient by up to a quarter, or by 0.04 × 10²¹ V/m² where it is small."]}, "run_times": {"this_property": ["Our DFT code, r²SCAN single point with electric field gradients, 2 runs (10 atoms, spin-polarised): 82 s (1,024 k-points) and 2.1 min (2,250 k-points) on 16 vCPUs (AMD EPYC).", "Our DFT code, r²SCAN single point (10 atoms, 512 k-points, spin-polarised): 45 s on 16 vCPUs (AMD EPYC).", "Together these used 68 vCPU-minutes."]}}